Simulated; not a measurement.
{"formula": "La2BeGa2O7", "space_group": "P-42_1m", "property": "orbital make-up of the electronic states", "method": {"name": "r²SCAN, with Löwdin's projections of the states", "program": "our DFT code", "known_error": "In our tests on 61 crystals, our DFT code and VASP agreed within 0.05 eV on a centre and 1 point on a share nine times in ten, but another choice of orbitals often changes a share by 10 to 60% of itself, and typically moves a centre by 0.1 eV, or by 0.3 for an early metal's d and 0.7 for a metal's p."}, "notes": ["Our DFT code projects the states on free atoms' orbitals, made orthogonal by Löwdin's method, and our own script averages over energy, so counts and shares are approximate.", "A shell's centre is the mean energy of the middle 80% of its filled states, over all its element's atoms, and its marks are the means around their 10% and 90% points. Its count includes its share of the bonds, so a formally empty shell has one too.", "What a shell has below the lowest energy that is counted, as in the 2s bands of N, O and F, is left out, so its count can be short.", "Energies are from the valence-band top, and states are counted down to −12 eV, or −17 for Ga 4s. A shell may have gaps between its marks, so its centre is a mean and needn't be a level. Weight in a distant band can pull a mark far out, and the centre too.", "The shares of the highest filled and the lowest empty state are means over any states that are degenerate with them. Those within 0.3 eV can differ, since a flatter band nearby can outweigh that state.", "The d shell of La is wide enough to take in part of the neighbours' states, so its weight in the filled states can be too high.", "The f shell of La is empty in the free atom, so its count is mixed in from other states, and its weight in the filled states depends much on the projection.", "r²SCAN puts the empty f levels of La too low, so their share of the lowest empty states can be too high.", "The remaining notes are on the crystal's structure and ground state.", "The gap in r²SCAN is typically 20 to 30% too narrow, by our tests."], "caution": "Some of these results are doubtful; see the notes after them.", "structure": {"cell": {"a": 7.782, "c": 5.249}, "sites": [["La", "4e", 0.1673, 0.6673, 0.487], ["Be", "2a", 0, 0, 0], ["Ga", "4e", 0.3496, 0.8496, 0.0299], ["O", "2c", 0, 0.5, 0.8126], ["O", "4e", 0.3653, 0.8653, 0.6846], ["O", "8f", 0.0893, 0.1474, 0.8112]], "relaxed_in": "r²SCAN", "starting_structure": "a calculated one from the Materials Project"}, "values": {"filled_shells": {"La 5d": {"electrons_per_atom": 1.1, "centre_eV": -2.23, "lower_mark_eV": -4.2, "upper_mark_eV": -0.7}, "La 4f": {"electrons_per_atom": 0.2, "centre_eV": -1.45, "lower_mark_eV": -3.4, "upper_mark_eV": -0.3}, "Ga 4s": {"electrons_per_atom": 0.5, "centre_eV": -5.05, "lower_mark_eV": -6.3, "upper_mark_eV": -3.3}, "Ga 4p": {"electrons_per_atom": 0.7, "centre_eV": -2.84, "lower_mark_eV": -4.0, "upper_mark_eV": -1.3}, "O 2p": {"electrons_per_atom": 4.9, "centre_eV": -1.74, "lower_mark_eV": -4.0, "upper_mark_eV": -0.3}}, "shares_within_0.3_eV_of_the_valence_band_top_percent": {"O 2p": 94, "La 5d": 1, "La 4f": 1, "the rest": 3}, "shares_within_0.3_eV_of_the_conduction_band_bottom_percent": {"O 2p": 14, "Ga 4s": 11, "La 5d": 9, "La 4f": 4, "Ga 4p": 2, "the rest": 59}, "shares_of_the_highest_filled_state_percent": {"O 2p": 95, "La 4f": 1, "the rest": 4}, "shares_of_the_lowest_empty_state_percent": {"Ga 4s": 12, "O 2p": 12, "La 5d": 6, "La 4f": 2, "Ga 4p": 1, "the rest": 68}}, "ground_state": {"method": "r²SCAN", "program": "our DFT code", "energy_above_hull_meV_per_atom": 46, "magnetic_order": "none"}, "notes_on_the_results": {"notes": ["The rest of the states lies in shells that aren't named, such as most elements' outer s, or in no orbital, as between the atoms. At the conduction-band bottom it is so large that the named shells are a poor description. Most metals' empty p shells aren't projected on, so their neighbours' counts and shares take in part of that weight."]}, "run_times": {"this_property": ["Our DFT code, r²SCAN single point with density of states (24 atoms, 80 k-points, 539-point k-mesh for the density of states): 50 s on 16 vCPUs (Intel Xeon)."]}}